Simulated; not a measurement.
{"formula": "CaO2", "space_group": "C2/c", "property": "point defect", "of": {"defect": "F on O's site"}, "method": {"name": "DD-RSH-CAM supercell at one k-point, with the atoms held where r²SCAN left them after a search in PBEsol, and corrected for its size", "program": "VASP 6.6.1, with our DFT code for the band gap and the permittivities, and pydefect 0.10.1 for the correction", "known_error": "Seventeen donors' levels were 0.19 eV from measured ones on average, but the six deeper than 0.1 eV were 0.4 off and the worst 1.7."}, "notes": ["Charges from +1 to −1 were calculated, in a supercell of 72 atoms whose images lie 10.4 Å apart. There, at one mean-value k-point, away from Γ, VASP relaxed ten defect structures with PBEsol, and then, with r²SCAN, the best at each charge that the defect held. A relaxation stops, often at its first step in the second functional, once it is predicted to gain under 4 meV more in the first or 8 meV in the second, and that gain is counted. One that runs out of steps may have up to 50 meV left. The size correction (after Kumagai and Oba) uses a static permittivity of 8.0 to 10.2 by axis.", "Only the nearest neighbours are listed, so longer bonds may be left out.", "The remaining notes are on the crystal's structure and ground state.", "The gap in r²SCAN is typically 20 to 30% too narrow, by our tests."], "caution": "Some of these results are doubtful; see the notes after them.", "values": {"host_band_gap_eV": 7.75, "stable_charges": [1, 0, -1], "transition_levels": [{"charges": "+1/0", "above_valence_band_eV": 2.52, "below_conduction_band_eV": 5.23}, {"charges": "0/-1", "above_valence_band_eV": 3.69, "below_conduction_band_eV": 4.05}]}, "structure": {"cell": {"a": 7.085, "b": 3.557, "c": 6.691, "beta": 118.87}, "sites": [["Ca", "4e", 0, 0.1578, 0.25], ["O", "8f", 0.1662, 0.3433, 0.0197]], "relaxed_in": "r²SCAN", "starting_structure": "a calculated one from the Open Quantum Materials Database"}, "ground_state": {"method": "r²SCAN", "program": "our DFT code", "energy_above_hull_meV_per_atom": 0, "magnetic_order": "none"}, "notes_on_the_results": {"notes": ["VASP then ran DD-RSH-CAM on three of the defect's structures and on the perfect cell, with the atoms held. Those are the states that were stable in r²SCAN or might become so, and the hybrid hasn't tested any other charge. The valence-band top is the perfect cell's highest level, moved by r²SCAN's step from its k-point to the true top, and the gap of 7.7 eV is DD-RSH-CAM's by our DFT code. DD-RSH-CAM's share of exact exchange falls from 100% at short range to 31% at long range, which is the inverse of the crystal's electronic permittivity, and is half way between at 0.3 Å.", "As the Fermi level rises through the gap, the defect's charge goes from +1 to 0, then −1. (+1/0) lies 2.52 eV above the valence-band top and 5.23 eV below the conduction-band bottom. (0/−1) lies 3.69 eV above the valence-band top and 4.05 eV below the conduction-band bottom.", "Counting from the valence-band top, the study from r²SCAN's energies, in HSE06's gap of 5.3 eV, has (+1/0) at 1.09 eV; (0/−1) at 1.84 eV. That puts (+1/0) 4.21 eV and (0/−1) 3.46 eV below HSE06's conduction-band bottom.", "At a charge of +1, it has 4 Ca at 2.35 to 2.48 Å and 2 O at 2.57 to 2.63 Å, where O had 2 O at 1.49 to 2.50 Å and 4 Ca at 2.39 to 2.44 Å, and one O atom has moved 1.3 Å away from the defect's site. At a charge of 0, with one unpaired electron and 84% of the atoms' spin on one O, it has 2 O at 2.20 to 2.35 Å and 4 Ca at 2.31 to 2.46 Å, where O had 2 O at 1.49 to 2.50 Å and 4 Ca at 2.39 to 2.44 Å, and lies 0.3 Å off the site. At a charge of −1, it has 4 Ca at 2.24 to 2.46 Å and 2 O at 2.24 to 2.38 Å, where O had 1 O at 1.49 Å and 3 Ca at 2.39 Å, and lies 0.5 Å off the site.", "At a charge of +1, DD-RSH-CAM leaves a force of 2.5 eV/Å, net of any in the perfect cell, on an atom, so that state might gain up to some tenths of an eV by relaxing.", "In the study in r²SCAN, the last hole at a charge of +1 is bound hardly more deeply, if at all, than one that traps itself in the perfect crystal, which gains 1.00 eV with its self-interaction avoided. So it may belong or pass to the host, and that charge may not be stable. In our tests on nine oxides of Zn, Cd or main-group metals, DD-RSH-CAM's gap was always wider than the measured one, by 0.7 eV on average. So this gap may be too wide, and levels may lie nearer one edge or both than is given."]}, "run_times": {"this_property": ["Our DFT code, r²SCAN DFPT permittivity and Born charges with their ground state (6 atoms, 144 k-points, further k-points of its own for the field's response): 10 s on 16 vCPUs (AMD EPYC).", "Our DFT code, RPA@r²SCAN dielectric matrix at one q-point with its ground state (6 atoms, 9 k-points, 663 empty bands, 150 eV screening cutoff): 6 s on 4 vCPUs (AMD EPYC).", "Our DFT code, DD-RSH-CAM single point (6 atoms, 81 k-points): 15 s on 16 vCPUs (AMD EPYC).", "Our DFT code, DD-RSH-CAM's screened stand-in single point with band energies (6 atoms, 81 k-points, bands at 5 k-points): 31 s on 16 vCPUs (AMD EPYC).", "Our DFT code, r²SCAN single point (6 atoms, 144 k-points): 5 s on 4 vCPUs (AMD EPYC).", "Our DFT code, HSE06 single point with band energies (6 atoms, 81 k-points, bands at 5 k-points): 21 s on 16 vCPUs (AMD EPYC).", "Our DFT code, r²SCAN single point with band energies (6 atoms, 256 k-points, bands at 4 k-points): 7 s on 4 vCPUs (AMD EPYC).", "Our DFT code, r²SCAN DFPT Γ-point phonons, permittivity and Born charges with their ground state (6 atoms, 144 k-points, further k-points of its own for the field's response): 11 s on 16 vCPUs (AMD EPYC).", "pydefect, finite-size charge corrections, 11 runs: 2 to 3 s each on 4 vCPUs (AMD EPYC), summing to 28 s.", "Its runs, timed or not, include those on the perfect crystal, and the semilocal search for the defect's structures."]}}